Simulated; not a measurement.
{"formula": "Fe2Ga", "space_group": "P6_3/mmc", "property": "orbital make-up of the electronic states", "method": {"name": "r²SCAN, with Löwdin's projections of the states", "program": "our DFT code", "known_error": "In our tests on 61 crystals, our DFT code and VASP agreed within 0.05 eV on a centre and 1 point on a share nine times in ten, but another choice of orbitals often changes a share by 10 to 60% of itself, and typically moves a centre by 0.1 eV, or by 0.3 for an early metal's d and 0.7 for a metal's p."}, "notes": ["Our DFT code projects the states on free atoms' orbitals, made orthogonal by Löwdin's method, and our own script averages over energy, so counts and shares are approximate.", "A shell's centre is the mean energy of the middle 80% of its filled states, over all its element's atoms, and its marks are the means around their 10% and 90% points. Its count includes its share of the bonds, so a formally empty shell has one too.", "Energies are from the Fermi level, and states are counted down to −12 eV, or −17 for Ga 4s and Ga 4p. A shell may have gaps between its marks, so its centre is a mean and needn't be a level. Weight in a distant band can pull a mark far out, and the centre too.", "Densities of states are of both spins, and are converged to about 5%, except beside narrow peaks and in dips. Those at the Fermi level are averaged over about 0.1 eV, so beside a steep edge they take in its tail.", "The rest of the states lies in shells that aren't named, such as most elements' outer s, or in no orbital, as between the atoms. Most metals' empty p shells aren't projected on, so their neighbours' counts and shares take in part of that weight.", "The remaining notes are on the crystal's structure and ground state.", "r²SCAN puts the magnetic metals Cr, Fe and Co too low in energy beside many of their compounds, so one that has been made can seem unstable, most of all where that element is among its competing phases.", "r²SCAN can give a metal moments that are too large, or that the real one lacks, and can choose the wrong order."], "caution": "The crystal's structure or ground state is in some doubt; see the notes after the results.", "structure": {"cell": {"a": 4.191, "c": 4.968}, "sites": [["Fe", "2a", 0, 0, 0], ["Fe", "2c", "1/3", "2/3", 0.25], ["Ga", "2d", "1/3", "2/3", 0.75]], "relaxed_in": "r²SCAN", "starting_structure": "a calculated one from the Alexandria database"}, "values": {"filled_shells": {"Fe 3d": {"electrons_per_atom": 6.7, "centre_eV": -2.84, "lower_mark_eV": -4.7, "upper_mark_eV": -0.9}, "Ga 4s": {"electrons_per_atom": 1.3, "centre_eV": -7.62, "lower_mark_eV": -9.8, "upper_mark_eV": -3.3}, "Ga 4p": {"electrons_per_atom": 2.8, "centre_eV": -3.84, "lower_mark_eV": -7.3, "upper_mark_eV": -1.1}}, "states_at_the_fermi_level_per_eV_per_atom": 0.63, "mean_states_per_eV_per_atom_in_ranges_from_the_fermi_level": {"−1.5 to 0 eV": 0.74, "−0.3 to 0 eV": 0.63, "0 to 0.3 eV": 0.64, "0 to 1.5 eV": 0.75}, "shares_at_the_fermi_level_percent": {"Fe 3d": 80, "Ga 4p": 12, "Ga 4s": 2, "the rest": 6}, "states_at_the_fermi_level_per_eV_per_atom_of_its_element": {"Fe 3d": 0.76, "Ga 4s": 0.039, "Ga 4p": 0.23}}, "ground_state": {"method": "r²SCAN", "program": "our DFT code", "energy_above_hull_meV_per_atom": 92, "magnetic_order": "ferromagnetic", "kind_of_order_is_decided_in_this_method": false}, "notes_on_the_results": {"notes": ["Within 1.5 eV of the Fermi level the density of states, per eV and atom and averaged over about 0.1 eV, is highest (1.08) at −1.35 eV. Within 1.5 eV of the Fermi level it is lowest (0.38) at −0.75 eV.", "The remaining notes are on the crystal's structure and ground state.", "The search of magnetic orders also led to another form, with space group Cmcm and 12.66 Å³ per atom, which is 11 meV per atom lower.", "Another structure of this formula, one from Alexandria in space group Pnma, lies 66 meV per atom below the crystal.", "The magnetic order is undecided, since the lowest states are too close to rank with confidence."]}, "run_times": {"this_property": ["Our DFT code, r²SCAN single point with density of states (6 atoms, 700 k-points, 4,212-point k-mesh for the density of states, spin-polarised): 24 s on 16 vCPUs (Intel Xeon)."]}}